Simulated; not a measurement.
{"formula": "MgP2", "space_group": "P2_1/c", "property": "relaxed structure and formation energy", "method": {"name": "r²SCAN", "program": "dft", "known_error": "On compounds other than oxides and halides in our tests, it missed measured formation enthalpies by 0.06 eV per atom and volumes by 1.6% on average. Its competing phases and elements may have used any of our builds. Put on one zero, their energies agreed within 0.13 meV per atom in nine of ten, but about one magnetic run in fifty ended in another state."}, "notes": ["A learned potential took the relaxation's first steps, and DFT finished it. No distortion of lower symmetry was looked for, except any that an order of spins or orbitals brings, so the crystal may be unstable against one.", "The hull is built from a list of measured and predicted phases of these elements, in the same method. Most of those were relaxed by a learned potential and then loosely by DFT, which in a few left the potential's cell as it was.", "A label such as Mg1 counts that element's sites, in the structure's order.", "The formation energy is relative to hcp Mg and black P (measured enthalpies usually start from red P or else from white P, which lies higher)."], "structure": {"cell": {"a": 9.38, "b": 7.635, "c": 7.937, "beta": 102.34}, "sites": [["Mg", "4e", 0.0742, 0.2468, 0.3912], ["Mg", "4e", 0.3897, 0.6004, 0.2243], ["P", "4e", 0.0945, 0.7368, 0.901], ["P", "4e", 0.2321, 0.5267, 0.4498], ["P", "4e", 0.2464, 0.5164, 0.9161], ["P", "4e", 0.3679, 0.5625, 0.7109]], "relaxed_in": "r²SCAN", "before_relaxation": {"source": "a guess, made by putting other elements into another crystal's structure, and relaxing or resizing it with learned potentials", "space_group": "P2_1/c", "cell": {"a": 9.364, "b": 7.711, "c": 7.969, "beta": 102.32}, "sites": [["Mg", "4e", 0.0774, 0.2478, 0.392], ["Mg", "4e", 0.3904, 0.6013, 0.2243], ["P", "4e", 0.0926, 0.7405, 0.9005], ["P", "4e", 0.2335, 0.528, 0.451], ["P", "4e", 0.2434, 0.5203, 0.9173], ["P", "4e", 0.368, 0.5651, 0.7135]]}}, "values": {"formation_energy_eV_per_atom": -0.477, "energy_above_hull_meV_per_atom": 64, "cohesive_energy_eV_per_atom": 3.3, "band_gap_eV": 1.0, "gap_is_direct": false, "least_direct_gap_eV": 1.04, "density_g_per_cm3": 2.06, "volume_Å3_per_atom": 23.14, "magnetic_order": "none", "dimensions_of_bonding": 3, "is_polar": false, "nearest_neighbours_Å": {"P–P": 2.19, "Mg–P": 2.52}, "neighbours": {"Mg1": "4 P (2 at 2.52, 1 at 2.56 and 1 at 2.58 Å) [MgP₄ tetrahedron, angles 104 to 114°]", "Mg2": "4 P (1 at 2.55, 1 at 2.58 and 2 at 2.61 Å) [MgP₄ tetrahedron, angles 101 to 124°]", "P1": "2 P at 2.19 and 2.21 Å (106° apart) and 2 Mg at 2.52 Å", "P2": "2 P at 2.21 Å (105° apart) and 2 Mg at 2.58 and 2.61 Å", "P3": "2 P at 2.19 and 2.21 Å (106° apart) and 2 Mg at 2.56 and 2.61 Å", "P4": "2 P at 2.21 Å (113° apart) and 2 Mg at 2.55 and 2.58 Å"}, "shortest_distances_of_other_pairs_Å": {"Mg–Mg": 3.97}, "lowest_mixture_of_other_formulas": [{"formula": "MgP4", "space_group": "P2_1/c", "share_of_atoms": 0.667, "formation_energy_eV_per_atom": -0.399, "structure_is_from": "the Materials Project"}, {"formula": "Mg3P2", "space_group": "Ia-3", "share_of_atoms": 0.333, "formation_energy_eV_per_atom": -0.824, "structure_is_from": "the Materials Project"}], "energy_above_that_mixture_meV_per_atom": 64}, "notes_on_the_results": {"notes": ["Through its 4 P, each Mg shares corners with 4 Mg (Mg–P–Mg 104 to 117°).", "Another structure of this formula, one built by analogy with a form of ZnP₂, in space group P4_32_12, lies 4 meV per atom below the crystal, which counts as a tie, and has nearly the same volume.", "The relaxed crystal is itself among the listed phases, one built by analogy with a form of ZnP₂.", "No moments survive from a start with parallel spins.", "The band gap is indirect, from a point near k = (0, 0.41, 0) to Γ. The least direct gap lies at Γ. Here k is in the reciprocal axes of the conventional cell.", "At its size, the gap in r²SCAN is typically 20 to 40% too narrow, by our tests, and can be under half the real one."]}, "run_times": {"relaxation_and_ground_state": ["The learned potential PET-MAD, first guess at the structure, which DFT may not use (24 atoms): 12 s on 4 vCPUs (AMD EPYC).", "r²SCAN single point, 2 runs (24 atoms): 9 s (3×3×3 k-mesh, spin-polarised) and 9 s (72 k-points) on 16 vCPUs (AMD EPYC).", "r²SCAN relaxation (24 atoms, 36 k-points, 5 steps): 13 s on 16 vCPUs (AMD EPYC).", "r²SCAN single point with band energies, 3 runs (24 atoms, 3×3×3 k-mesh): from 7 s (bands at 25 k-points) to 15 s (bands at 56 k-points) on 16 vCPUs (AMD EPYC), summing to 30 s.", "Together these used 17 vCPU-minutes."]}}